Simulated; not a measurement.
{"formula": "Ca2Y3S6", "space_group": "C2/m", "property": "electric field gradients and quadrupole couplings", "method": {"name": "r²SCAN", "program": "dft", "known_error": "In our tests on 74 crystals, 83 quadrupole couplings of various elements lay typically 10% from the measured ones, and within 25% four times in five, though small ones can be far off."}, "notes": ["The gradients are for atoms at rest. Vzz is the tensor's principal value of largest size. A coupling is the size of eQVzz/h, for the isotope's tabulated quadrupole moment Q (Stone, IAEA, INDC(NDS)-0833, 2021). A site's number counts its element's sites in the structure's order."], "caution": "Some of these results are doubtful; see the notes after them.", "structure": {"cell": {"a": 6.828, "b": 11.812, "c": 6.918, "beta": 109.07}, "sites": [["Ca", "4g", 0, 0.1676, 0], ["Y", "2c", 0, 0, 0.5], ["Y", "4h", 0, 0.3364, 0.5], ["S", "4i", 0.2482, 0, 0.2598], ["S", "8j", 0.2423, 0.1697, 0.737]], "relaxed_in": "r²SCAN", "starting_structure": "a guess, made by putting other elements into another crystal's structure, and relaxing or resizing it with learned potentials"}, "values": {"sites": {"Ca": {"Vzz_1e21_V_per_m2": -0.34, "asymmetry": 0.18, "isotope": "43Ca", "quadrupole_coupling_size_MHz": 0.335, "highest_NQR_line_MHz": 0.072}, "Y1": {"Vzz_1e21_V_per_m2": -3.45, "asymmetry": 0.25}, "Y2": {"Vzz_1e21_V_per_m2": 1.92, "asymmetry": 0.07}, "S1": {"Vzz_1e21_V_per_m2": -1.24, "asymmetry": 0.42, "Vzz_axis": "towards a neighbouring Y", "isotope": "33S", "quadrupole_coupling_size_MHz": 2.07, "highest_NQR_line_MHz": 1.07}, "S2": {"Vzz_1e21_V_per_m2": -1.31, "asymmetry": 0.21, "Vzz_axis": "towards a neighbouring Y", "isotope": "33S", "quadrupole_coupling_size_MHz": 2.19, "highest_NQR_line_MHz": 1.1}}}, "ground_state": {"method": "r²SCAN", "program": "dft", "energy_above_hull_meV_per_atom": 4, "magnetic_order": "none"}, "notes_on_the_results": {"notes": ["By Löwdin's projections, S1's p orbital along the axis of Vzz holds 1.63 electrons, and the two across it 1.61 each on average; S2's p orbital along the axis of Vzz holds 1.63 electrons, and the two across it 1.61 each on average. These counts move charge from anions to cations, so they compare only between sites with like neighbours, and to about 0.03 electron. In our tests an imbalance of under 0.2 electron followed the gradient poorly.", "At Ca, Y1 and Y2, a coarser mesh of k-points may change the gradient by up to a quarter, or by 0.04 × 10²¹ V/m² where it is small."]}, "run_times": {"this_property": ["r²SCAN single point with electric field gradients, 2 runs (11 atoms): 10 s (360 k-points) and 18 s (720 k-points) on 16 vCPUs (AMD EPYC).", "r²SCAN single point (11 atoms, 360 k-points): 13 s on 16 vCPUs (AMD EPYC).", "Together these used 11 vCPU-minutes."]}}